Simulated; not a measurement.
{"formula": "Y2NiAl6Si4", "space_group": "R-3m", "property": "electric field gradients and quadrupole couplings", "method": {"name": "r²SCAN", "program": "dft", "known_error": "In our tests on 74 crystals, 83 quadrupole couplings of various elements lay typically 10% from the measured ones, and within 25% four times in five, though small ones can be far off."}, "notes": ["The gradients are for atoms at rest. Vzz is the tensor's principal value of largest size. A coupling is the size of eQVzz/h, for the isotope's tabulated quadrupole moment Q (Stone, IAEA, INDC(NDS)-0833, 2021). A site's number counts its element's sites in the structure's order."], "caution": "Some of these results are doubtful; see the notes after them.", "values": {"sites": {"Y": {"Vzz_1e21_V_per_m2": 0.48, "asymmetry": 0.0}, "Ni": {"Vzz_1e21_V_per_m2": null}, "Al1": {"Vzz_1e21_V_per_m2": -2.05, "asymmetry": 0.0, "Vzz_axis": "along c (towards a neighbouring Ni)", "isotope": "27Al", "quadrupole_coupling_size_MHz": 7.27, "highest_NQR_line_MHz": 2.18}, "Al2": {"Vzz_1e21_V_per_m2": 0.04}, "Al3": {"Vzz_1e21_V_per_m2": 2.71, "asymmetry": 0.0, "Vzz_axis": "along c (towards a neighbouring Si)", "isotope": "27Al", "quadrupole_coupling_size_MHz": 9.62, "highest_NQR_line_MHz": 2.89}, "Si1": {"Vzz_1e21_V_per_m2": -0.15, "asymmetry": 0.0}, "Si2": {"Vzz_1e21_V_per_m2": -0.24, "asymmetry": 0.0}}}, "structure": {"cell": {"a": 4.095, "c": 50.591}, "sites": [["Y", "6c", 0, 0, 0.4325], ["Ni", "3a", 0, 0, 0], ["Al", "6c", 0, 0, 0.047], ["Al", "6c", 0, 0, 0.1847], ["Al", "6c", 0, 0, 0.3201], ["Si", "6c", 0, 0, 0.1346], ["Si", "6c", 0, 0, 0.2678]], "relaxed_in": "r²SCAN", "starting_structure": "a calculated one, made by putting other elements into a structure from the Materials Project or the Crystallography Open Database and relaxing it with the learned potential PET-OMat"}, "ground_state": {"method": "r²SCAN", "program": "dft", "energy_above_hull_meV_per_atom": 0, "magnetic_order": "none"}, "notes_on_the_results": {"notes": ["In 10²¹ V/m², Vzz comes out as +0.65 (asymmetry 0.00) at Ni. That isn't given as a value, since it changes much with the k-points.", "By Löwdin's projections, Al1's p orbital along the axis of Vzz holds 0.80 electrons, and the two across it 0.61 each on average; Al2's p orbital along the axis of Vzz holds 0.66 electrons, and the two across it 0.64 each on average; Al3's p orbital along the axis of Vzz holds 0.60 electrons, and the two across it 0.79 each on average. These counts move charge from anions to cations, so they compare only between sites with like neighbours, and to about 0.03 electron. In our tests an imbalance of under 0.2 electron followed the gradient poorly.", "At Y, Si1 and Si2, a coarser mesh of k-points may change the gradient by up to a quarter, or by 0.04 × 10²¹ V/m² where it is small.", "At Al2 the asymmetry comes out as 0.00, with Vzz along c (towards a neighbouring Si), and 27Al's coupling and highest NQR line as 0.131 and 0.039 MHz. Only Vzz is given as a value, and it shows only that the gradient is near zero, since in a metal so small a one may be mostly the k-mesh's noise."]}, "run_times": {"this_property": ["r²SCAN single point with electric field gradients (13 atoms, 1,024 k-points): 8 s on 16 vCPUs (AMD EPYC).", "r²SCAN single point with electric field gradients (13 atoms, 400 k-points): 21 s on 4 vCPUs (AMD EPYC).", "r²SCAN single point (13 atoms, 400 k-points): 19 s on 4 vCPUs (AMD EPYC).", "Together these used 4.8 vCPU-minutes."]}}